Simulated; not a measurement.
{"formula": "CaAg5In", "space_group": "I-4m2", "property": "plasma frequency and Fermi velocity", "method": {"name": "r²SCAN", "program": "The DFT code and BoltzTraP2 26.3.1", "known_error": "In our tests on 28 metals, its plasma frequencies missed the measured ones by 13% in the median and were mostly too high, most of all in the magnets Fe and FeSn, at 1.7 and 2.6 times the measured."}, "notes": ["BoltzTraP2 interpolated the bands from 943 irreducible k-points. The sums over the Fermi surface are at 300 K, without spin–orbit coupling. The plasma frequency is Drude's, unscreened. All electrons are taken to have one mean free path λ, which isn't calculated. Correlations that make electrons heavier are left out."], "values": {"plasma_frequency_eV": 5.12, "rms_fermi_velocity_1e5_m_per_s": 6.78, "resistivity_times_mean_free_path_1e-16_ohm_m2": 14.5, "lowest_plasma_frequency_eV": 4.93, "highest_plasma_frequency_eV": 5.21, "resistivity_times_mean_free_path_along_best_axis_1e-16_ohm_m2": 14.5, "resistivity_times_mean_free_path_along_worst_axis_1e-16_ohm_m2": 14.6}, "structure": {"cell": {"a": 7.171, "c": 5.495}, "sites": [["Ca", "2a", 0, 0, 0], ["Ag", "2c", 0, 0.5, 0.25], ["Ag", "8g", 0.306, 0.306, 0], ["In", "2d", 0, 0.5, 0.75]], "relaxed_in": "r²SCAN", "starting_structure": "a calculated one, made by putting other elements into a structure from the Materials Project or the Crystallography Open Database and relaxing it with the learned potential PET-OMat"}, "ground_state": {"method": "r²SCAN", "program": "dft", "energy_above_hull_meV_per_atom": 5, "magnetic_order": "none"}, "notes_on_the_results": {"notes": ["The plasma frequency is 5.21 eV in the ab plane and 4.93 along c, with a root mean square of 5.12. On their own k-mesh, these sums have 0.44 states per eV and atom at the Fermi level.", "The resistivity times λ is 14.5 × 10⁻¹⁶ Ω m² in the ab plane and 14.6 along c, with a harmonic mean of 14.5."]}, "run_times": {"this_property": ["r²SCAN single point with band energies, 2 runs (7 atoms, 7×7×7 k-mesh): 20 s (bands at 60 k-points) and 33 s (bands at 150 k-points) on 4 vCPUs (AMD EPYC).", "r²SCAN single point with band energies, 5 runs (7 atoms, 7×7×7 k-mesh): from 12 s (bands at 351 k-points) to 27 s (bands at 943 k-points) on 16 vCPUs (AMD EPYC), summing to 99 s.", "BoltzTraP2, band interpolation and Boltzmann transport, 4 runs (7 atoms, 4 bands): from 10 s (150 irreducible k-points) to 18 s (943 irreducible k-points) on 4 vCPUs (AMD EPYC), summing to 51 s.", "Together these used 33 vCPU-minutes."]}}